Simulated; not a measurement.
{"formula": "Y6WO12", "space_group": "R-3", "property": "point defect", "of": {"defect": "O vacancy", "site": ["O", "18f", 0.0318, 0.2234, 0.4002]}, "method": {"name": "r²SCAN supercell at one k-point, searched from several starting structures in PBEsol, corrected for its size, and set against HSE06's band edges", "program": "VASP 6.6.1, with our DFT code for the band edges and the permittivity, and pydefect 0.10.1 for the correction", "known_error": "Seven anion vacancies' levels were 0.6 eV from measured ones on average; formation energies were 0.5 eV off for Schottky and Frenkel pairs, nearly all in halides, and a like calculation of neutral oxygen vacancies was 0.8 eV off."}, "notes": ["In such a compound of W, HSE06's gap may be too wide as well as too narrow, and the levels' depths err with it. The edges' error also passes into the formation energies of charged states, and of those with a shallow or localised carrier.", "The remaining notes are on the crystal's structure and ground state.", "In a wide-gap oxide of Ti, V, Nb, Ta, Mo or W, the gap in r²SCAN is typically 0 to 15% below the measured edge of absorption, by our tests."], "caution": "Some of these results are doubtful; see the notes after them.", "structure": {"cell": {"a": 9.762, "c": 9.324}, "sites": [["Y", "18f", 0.0419, 0.2545, 0.6439], ["W", "3a", 0, 0, 0], ["O", "18f", 0.0318, 0.2234, 0.4002], ["O", "18f", 0.0374, 0.1824, 0.8878]], "relaxed_in": "r²SCAN", "starting_structure": "a measured one from the Crystallography Open Database"}, "values": {"host_band_gap_eV": 4.53, "stable_charges": [2, 1, 0], "further_charges_may_be_stable": true, "transition_levels": [{"charges": "+2/+1", "above_valence_band_eV": 3.48, "below_conduction_band_eV": 1.05}, {"charges": "+1/0", "above_valence_band_eV": null, "below_conduction_band_eV": null}], "formation_energy_with_fermi_level_at_valence_band_top_eV": {"+2": -4.68, "+1": -1.2, "0": null}, "formation_energy_with_fermi_level_in_mid_gap_eV": -0.15, "growth_for_these_energies": {"favours_the_defect": "most", "chemical_potentials_from_elements_at_0_K_eV": {"O": -3.62}, "in_equilibrium_with": ["elemental W", "solid Y₂O₃ from the Materials Project"]}, "opposite_growth": {"chemical_potentials_from_elements_at_0_K_eV": {"O": -1.1}, "in_equilibrium_with": ["O₂ gas at 1000 K and 1 bar"], "adds_to_formation_energy_eV": 2.52}, "unpaired_electrons": {"+2": 0, "+1": 1}, "capture_of_a_carrier": {"charge_before": 1, "captures": "hole", "zero_phonon_line_eV": 3.48, "relaxation_energy_eV": 0.93, "mean_phonon_energy_meV": 75, "huang_rhys_factor": 12.4, "classical_barrier_to_nonradiative_capture_eV": 1.75, "emission_peak_if_radiative_eV": 2.55, "emission_width_at_300_K_eV": 0.66}}, "ground_state": {"method": "r²SCAN", "program": "our DFT code", "energy_above_hull_meV_per_atom": 0, "magnetic_order": "none"}, "notes_on_the_results": {"notes": ["Charges from +2 to 0 were calculated, in a supercell of 76 atoms whose images lie 9.8 Å apart. There, at one mean-value k-point, away from Γ, VASP relaxed six defect structures with PBEsol, and then, with r²SCAN, the best at each charge that the defect held. A relaxation stops, often at its first step in the second functional, once it is predicted to gain under 4 meV more in the first or 8 meV in the second, and that gain is counted. One that runs out of steps may have up to 50 meV left. The size correction (after Kumagai and Oba) uses a static permittivity of 17 to 25 by axis. Of two sites it is on the one that is lowest at a charge of +2, by 0.02 eV in PBEsol. Its other charges were started only there, and on another site its levels may differ.", "Aligned by the mean electrostatic potential, HSE06's valence-band top lies 0.75 eV below r²SCAN's, and its conduction-band bottom 0.39 eV above r²SCAN's, whose gap is 3.39 eV with the supercell's settings. These values leave out spin–orbit coupling, which narrows the ground state's gap by 0.09 eV. Unless it is said below, a deep level stays put while those edges move, so its depth changes by that edge's shift.", "The level (+1/0) isn't given: a further electron may well be held like the one before it, but this method can't show how deeply. It isn't known whether the defect can turn negative.", "At a charge of +2, its 4 nearest Y (at first 2.18 to 2.29 Å away) move by 0.1 to 0.4 Å outwards. At a charge of +1, with one unpaired electron and 83% of the atoms' spin on one W, its 4 nearest Y (at first 2.18 to 2.29 Å away) move by 0.1 to 0.3 Å outwards.", "At a charge of +1 the defect can capture a hole from the valence-band top, which frees 3.48 eV. The atoms then move, by 1.6 amu^½ Å in mass-weighted distance, and give 0.93 eV to phonons, so the emission peaks at 2.55 eV. Of that relaxation, 0.31 eV is the correction for the cell's size, mostly for the ions' polarisation beyond it. The motion and its forces are only those within the cell. By the forces that set off that motion, the phonons' mean energy is 75 meV, and so the Huang–Rhys factor is 12. That makes the band 0.62 eV wide at half its height in the cold, and 0.66 eV at 300 K. The two states' parabolas cross 1.8 eV up, which is the classical barrier to capture without light. Any error in HSE06's gap passes into these energies. Stiff modes rule the phonons' mean energy, so the Huang–Rhys factor is a lower bound. The hole is taken from its band's edge, though by this method it first traps itself in this crystal, by 0.74 eV, which would lower the zero-phonon line by as much. In our tests in GaN, this method's emission peaks were 0.15 to 0.9 eV too low.", "These further numbers aren't settled. By r²SCAN's own states, at +2, +1 and 0, (+1/0) lies 0.58 eV inside the conduction band. A carrier in a wide orbital is counted from its band edge there, and moves with it from r²SCAN to HSE06. The energy of so spread an electron depends on the cell. At its one k-point, the perfect crystal's lowest empty level lies 0.00 eV above the conduction-band bottom.", "These numbers aren't settled, and are only for information. With the Fermi level at the valence-band top, the formation energy came out at 3.23 eV or less at a charge of 0. A bound isn't a run's energy, but that of the next charge with a weakly bound carrier added.", "O₂ is taken as no richer than at 1000 K and 1 bar, and all else is at 0 K. With the Fermi level less than 2.34 eV above the valence-band top its energy is below zero, so it would form until it had pushed the Fermi level back."]}, "run_times": {"this_property": ["Our DFT code, r²SCAN single point (19 atoms, 54 k-points): 8 s on 4 vCPUs (Intel Xeon).", "Our DFT code, HSE06 single point with band energies (19 atoms, 3×3×3 k-mesh, bands at 4 k-points): 59 s on 16 vCPUs (AMD EPYC).", "Our DFT code, r²SCAN single point with band energies (19 atoms, 100 k-points, bands at 4 k-points): 12 s on 4 vCPUs (AMD EPYC).", "Our DFT code, r²SCAN DFPT Γ-point phonons, permittivity and Born charges with their ground state (19 atoms, 54 k-points, further k-points of its own for the field's response): 30 s on 16 vCPUs (AMD EPYC).", "pydefect, finite-size charge corrections, 8 runs: 2 s each on 4 vCPUs (AMD EPYC), summing to 16 s.", "Its runs, timed or not, include those on the perfect crystal, and any on an element, but not those behind its hull of competing phases."]}}